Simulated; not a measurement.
{"formula": "DyCo6Ge6", "space_group": "P6/mmm", "property": "orbital make-up of the electronic states", "method": {"name": "r²SCAN, with Löwdin's projections of the states", "program": "our DFT code", "known_error": "In our tests on 61 crystals, our DFT code and VASP agreed within 0.05 eV on a centre and 1 point on a share nine times in ten, but another choice of orbitals often changes a share by 10 to 60% of itself, and typically moves a centre by 0.1 eV, or by 0.3 for an early metal's d and 0.7 for a metal's p."}, "notes": ["Our DFT code projects the states on free atoms' orbitals, made orthogonal by Löwdin's method, and our own script averages over energy, so counts and shares are approximate.", "A shell's centre is the mean energy of the middle 80% of its filled states, over all its element's atoms, and its marks are the means around their 10% and 90% points. Its count includes its share of the bonds, so a formally empty shell has one too.", "Energies are from the Fermi level, and states are counted down to −12 eV, or −17 for Dy 5d, Ge 4s and Ge 4p. A shell may have gaps between its marks, so its centre is a mean and needn't be a level. Weight in a distant band can pull a mark far out, and the centre too.", "Densities of states are of both spins, and are converged to about 5%, except beside narrow peaks and in dips. Those at the Fermi level are averaged over about 0.1 eV, so beside a steep edge they take in its tail.", "The rest of the states lies in shells that aren't named, such as most elements' outer s, or in no orbital, as between the atoms. Most metals' empty p shells aren't projected on, so their neighbours' counts and shares take in part of that weight.", "The d shell of Dy is wide enough to take in part of the neighbours' states, so its weight in the filled states and at the Fermi level can be too high.", "The remaining notes are on the crystal's structure and ground state.", "Dy is calculated as trivalent, with its 4f electrons held in the core, so their moment and levels are left out. Its PAW file is pslibrary's, regenerated with an added f projector that was set by agreement with VASP.", "r²SCAN puts the magnetic metals Cr, Fe and Co too low in energy beside many of their compounds, so one that has been made can seem unstable, most of all where that element is among its competing phases.", "r²SCAN can give a metal moments that are too large, or that the real one lacks, and can choose the wrong order."], "caution": "The crystal's structure or ground state is in some doubt; see the notes after the results.", "values": {"filled_shells": {"Dy 5d": {"electrons_per_atom": 2.6, "centre_eV": -3.95, "lower_mark_eV": -9.5, "upper_mark_eV": -1.2}, "Co 3d": {"electrons_per_atom": 8.0, "centre_eV": -1.94, "lower_mark_eV": -4.0, "upper_mark_eV": -0.6}, "Ge 4s": {"electrons_per_atom": 1.4, "centre_eV": -9.32, "lower_mark_eV": -12.0, "upper_mark_eV": -4.6}, "Ge 4p": {"electrons_per_atom": 2.9, "centre_eV": -4.17, "lower_mark_eV": -8.4, "upper_mark_eV": -1.6}}, "states_at_the_fermi_level_per_eV_per_atom": 0.23, "mean_states_per_eV_per_atom_in_ranges_from_the_fermi_level": {"−1.5 to 0 eV": 1.16, "−0.3 to 0 eV": 0.37, "0 to 0.3 eV": 0.36, "0 to 1.5 eV": 0.54}, "shares_at_the_fermi_level_percent": {"Co 3d": 71, "Ge 4p": 19, "Dy 5d": 6, "Ge 4s": 2, "the rest": 3}, "states_at_the_fermi_level_per_eV_per_atom_of_its_element": {"Dy 5d": 0.17, "Co 3d": 0.36, "Ge 4s": 0.009, "Ge 4p": 0.095}}, "structure": {"cell": {"a": 5.067, "c": 7.781}, "sites": [["Dy", "1a", 0, 0, 0], ["Co", "6i", 0.5, 0, 0.2511], ["Ge", "2c", "1/3", "2/3", 0], ["Ge", "2d", "1/3", "2/3", 0.5], ["Ge", "2e", 0, 0, 0.3454]], "relaxed_in": "r²SCAN", "starting_structure": "a calculated one from the Materials Project"}, "ground_state": {"method": "r²SCAN", "program": "our DFT code", "energy_above_hull_meV_per_atom": 78, "magnetic_order_without_4f_moments": "antiferromagnetic"}, "notes_on_the_results": {"notes": ["Within 1.5 eV of the Fermi level the density of states, per eV and atom and averaged over about 0.1 eV, is highest (1.84) at −0.90 eV. It stays above half of that from −1.43 to −0.38 eV. Within 1.5 eV of the Fermi level it is lowest (0.23) at the Fermi level.", "The remaining notes are on the crystal's structure and ground state.", "Another structure of this formula, one built by analogy with a form of DyFe₆Ge₆, in space group Cmc2_1, lies 5 meV per atom below the crystal."]}, "run_times": {"this_property": ["Our DFT code, r²SCAN single point with density of states (13 atoms, 320 k-points, 2,025-point k-mesh for the density of states, spin-polarised): 3.4 min on 16 vCPUs (AMD EPYC)."]}}